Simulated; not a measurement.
{"material": "amorphous La₅₉Ti₄₁ oxide", "nominal_atomic_percent": {"La": 21.81, "O": 63.03, "Ti": 15.16}, "how_its_cells_were_made": "The learned potential PET-MAD-S 1.6 cooled 6 melts of about 100 atoms (starting temperature 3800 to 4000 K) at 83 to 87 K/ps, with its pressure corrected to DFT's, to 45% of their starting temperature, and then to 300 K in a few ps. VASP, in r²SCAN+rVV10 without spin, then relaxed each glass's atoms and volume at 0 K. Springs kept the hot anions from pairing. So fast a quench leaves more disorder than a real glass has, and the composition may really crystallise or unmix.", "cell": "Number 1 of 6. One cell's values scatter about the glass's.", "atoms_in_the_cell": {"La": 22, "O": 63, "Ti": 15}, "structure": {"method": "A learned potential's quench, last relaxed in r²SCAN+rVV10 by our DFT code.", "cubic_cell_side_angstrom": 11.276, "positions_angstrom": {"La": [[2.76, 2.03, 6.45], [7.77, 5.75, 3.85], [4.99, 0.44, 4.02], [6.48, 10.54, 0.62], [10.16, 5.94, 0.8], [5.55, 6.0, 0.83], [5.38, 5.77, 7.13], [10.67, 11.24, 0.86], [2.78, 0.3, 10.61], [7.49, 8.93, 6.1], [3.01, 9.37, 6.12], [10.34, 0.46, 7.0], [5.38, 11.24, 8.38], [3.91, 3.7, 9.44], [11.0, 8.04, 4.63], [2.41, 8.92, 1.97], [0.03, 8.71, 8.96], [1.84, 3.55, 1.83], [10.6, 3.02, 4.32], [8.16, 2.96, 1.51], [7.83, 3.01, 9.27], [1.76, 5.96, 7.48]], "O": [[6.74, 8.18, 1.61], [4.36, 7.32, 2.78], [7.37, 9.64, 9.74], [0.87, 1.62, 3.11], [6.45, 6.87, 10.19], [0.62, 7.96, 6.8], [1.19, 6.9, 1.24], [3.3, 1.5, 8.69], [9.55, 3.67, 11.02], [7.61, 4.77, 6.11], [0.79, 4.6, 11.23], [1.32, 10.1, 0.24], [3.34, 2.12, 0.75], [2.52, 9.2, 8.62], [7.03, 7.86, 4.07], [9.16, 1.05, 2.43], [9.06, 7.08, 5.59], [3.49, 6.93, 6.08], [4.29, 0.2, 6.36], [5.69, 2.89, 5.25], [5.13, 8.78, 7.86], [10.71, 4.27, 2.45], [5.11, 3.84, 2.35], [0.31, 9.98, 3.01], [9.5, 7.27, 2.77], [3.39, 4.96, 0.23], [3.39, 4.18, 7.16], [5.34, 1.18, 10.6], [10.64, 5.02, 6.24], [0.7, 1.87, 11.22], [6.21, 3.64, 11.2], [9.3, 4.75, 8.41], [7.63, 7.05, 7.72], [9.12, 9.56, 4.27], [8.19, 3.27, 3.94], [4.65, 10.01, 2.11], [5.12, 9.35, 4.82], [2.71, 10.74, 3.9], [0.45, 2.49, 6.39], [9.17, 9.74, 7.59], [9.39, 7.47, 10.09], [5.21, 5.54, 4.65], [8.32, 0.79, 10.88], [10.22, 0.62, 4.73], [7.45, 0.78, 5.13], [2.79, 4.9, 3.83], [6.17, 1.38, 1.91], [1.11, 10.98, 5.97], [9.06, 2.61, 6.53], [7.1, 10.34, 3.06], [2.06, 7.78, 4.11], [0.84, 3.97, 8.68], [3.44, 2.35, 4.12], [1.07, 6.77, 9.63], [3.45, 7.69, 11.2], [7.82, 5.27, 1.62], [5.91, 3.86, 8.39], [4.56, 9.93, 10.25], [7.68, 0.78, 8.24], [8.96, 9.63, 1.17], [3.77, 6.39, 8.88], [10.44, 10.82, 9.65], [10.25, 2.24, 8.84]], "Ti": [[5.17, 2.35, 0.77], [8.61, 10.98, 9.43], [4.52, 3.84, 4.03], [8.34, 8.72, 2.56], [7.75, 7.78, 9.46], [11.21, 3.22, 10.31], [5.56, 8.72, 3.15], [3.46, 6.53, 4.28], [8.9, 5.75, 6.9], [2.15, 6.36, 11.09], [7.51, 2.69, 5.5], [3.97, 8.36, 9.32], [0.98, 0.03, 4.06], [8.62, 0.07, 3.86], [10.7, 3.58, 7.55]]}}, "density": {"method": "The volume that VASP's r²SCAN+rVV10 gave after the learned potential's quench.", "known_error": "It was 4% from the measured density (root mean square) in 45 oxide glasses and dense films.", "g_per_cm3": 5.54}, "thermal_conductivity": {"method": "Calculated by the harmonic theory of Allen and Feldman, in r²SCAN+rVV10 without spin, by our plane-wave PAW DFT code. That relaxed the cell's atoms again at its volume, to 0.003 eV/Å, and found its force constants by perturbation theory, at 500 eV and Γ. They were interpolated to 4×4×4 wavevectors, with the long-ranged forces of the Born charges. A mode's diffusivity sums its couplings to the others by the heat flux, and we gave that sum's delta function a Gaussian's standard deviation of 0.97 meV, which is four spacings of the lower half of the modes. The modes have Bose–Einstein statistics, and the structure is frozen at every temperature. Anharmonicity, the long free paths of sound waves, any electrons' heat and a film's interfaces are left out.", "known_error": "It usually reads low, and it failed its check on films. For about 55 bulk oxide glasses at room temperature, it gave a median 0.8 of the measured value, and 0.65 to 1.1 for eight in ten. About a quarter of those were measured as diffusivities, which we multiplied by our own heat capacities. For 19 oxide and nitride films the median was 0.8 too, but that range was 0.5 to 1.6, and it predicted the changes between one laboratory's films no better than assuming none. In–Zn and In–Ga–Zn oxides read 0.45 to 0.75, and no oxide of Hf or Zr could be checked. Other temperatures are nearly unchecked, and the cold values can be much lower still, as Si₃N₄'s was at 100 K.", "at_300_k_w_per_m_k": 0.765, "along_x_y_and_z_at_300_k_w_per_m_k": [0.761, 0.792, 0.741], "by_temperature_w_per_m_k": {"100 K": 0.396, "150 K": 0.54, "200 K": 0.642, "250 K": 0.714, "300 K": 0.765, "400 K": 0.827, "500 K": 0.861, "600 K": 0.882}}, "dielectric_response": {"method": "Perturbation theory in r²SCAN+rVV10 by our DFT code, on a shifted 2×2×2 mesh, with the ions' part from the harmonic modes at Γ. One soft mode can dominate that part in a cell.", "known_error": "These weren't themselves checked against measurements. In 356 oxide cells both constants were a median 2% above those of a method in VASP, whose static constant erred by about 25% against measured oxides. That one was 1.6 to 1.8 times too high for five of nine films with much La or Zr, and only 0.4 to 0.6 of the four highest measured constants, those of Nb₂O₅, SrTa₂O₆, LaLuO₃ and a bismuth borate.", "electronic_dielectric_constant": 4.52, "static_dielectric_constant": 25.5, "mean_born_charges_e": {"La": 4.24, "O": -2.54, "Ti": 4.42}}, "run_times": ["r²SCAN+rVV10 relaxation, perturbation theory with a field and Allen–Feldman sums in our DFT code (100 atoms): 609 s on 16 vCPUs (AMD EPYC)."]}